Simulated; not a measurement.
{"formula": "Cs2InBr5", "space_group": "I4mm", "property": "spin–orbit splittings at the band edges", "method": {"name": "r²SCAN with spin–orbit coupling", "program": "dft", "known_error": "In our tests on 11 semiconductors with no atom heavier than tellurium, r²SCAN's split-off energies were typically 5% under the measured ones (in Carrier and Wei, arXiv:cond-mat/0403409), while its gaps are usually too narrow, and its spin splittings have had only one test against measurement (Sakano et al., arXiv:1205.3005)."}, "notes": ["The bands, and so the gap, were made self-consistent with spin–orbit coupling, with no atom moved.", "Coordinates of k are in the reciprocal axes of the conventional cell.", "The remaining notes are on the crystal's structure and ground state.", "The gap of a halide in r²SCAN+rVV10 is typically 25 to 35% too narrow, by our tests."], "structure": {"cell": {"a": 7.921, "c": 10.197}, "sites": [["Cs", "4b", 0, 0.5, 0], ["In", "2a", 0, 0, 0.2049], ["Br", "2a", 0, 0, 0.9565], ["Br", "8c", 0.2312, 0.2312, 0.2553]], "relaxed_in": "r²SCAN+rVV10", "starting_structure": "a calculated one from the Open Quantum Materials Database"}, "values": {"r²SCAN_gap_without_the_coupling_eV": 3.02, "r²SCAN_gap_with_the_coupling_eV": 2.94, "valence_top_at": "near k = (0.17, 0, 0)", "conduction_bottom_at": "Γ", "valence_spin_splitting_meV": 74, "conduction_spin_splitting_meV": 0, "conduction_spin_splitting_coefficient_α_eV_Å": "under 0.05"}, "ground_state": {"method": "r²SCAN+rVV10", "program": "dft", "energy_above_hull_meV_per_atom": 42, "magnetic_order": "none"}, "notes_on_the_results": {"notes": ["Without the coupling, neither edge is a threefold level that lies clear of the other bands, so no split-off energy is given.", "Spins at the valence edge: the band's two branches lie 74 meV apart. The edge lies 0.132 Å⁻¹ from Γ, where time reversal makes them meet, and 25 meV higher than the band there. At Γ another level lies only 7.0 meV away, so no one linear coefficient describes it. In the directions that were tried, a step of 0.004 Å⁻¹ parts the two levels nearest the gap as an α of up to 0.35 eV Å would, which doesn't count.", "Spins at the conduction edge: the band's two branches lie within 1 meV of each other. Near Γ they have no splitting that is linear in k, or one with a coefficient under 0.05 eV Å. The fit gives about 0.040, which is too small to be resolved here."]}, "run_times": {"this_property": ["r²SCAN single point, 2 runs (8 atoms): 8 s (3×3×3 k-mesh) and 13 s (5×5×5 k-mesh) on 4 vCPUs (Intel Xeon).", "r²SCAN single point with band energies, 2 runs (8 atoms, 3×3×3 k-mesh): 12 s (bands at 13 k-points) and 19 s (bands at 37 k-points) on 4 vCPUs (Intel Xeon).", "r²SCAN+SOC single point with band energies (8 atoms, 3×3×3 k-mesh, with a search for the band edges over many further k-points): 20 s on 16 vCPUs (Intel Xeon).", "Together these used 8.8 vCPU-minutes."]}}